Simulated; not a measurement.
{"formula": "Sn4GeS5", "space_group": "I4", "property": "elastic stiffness", "method": {"name": "r²SCAN, from the stresses under small strains with the atoms relaxed, at 0 K", "program": "dft", "known_error": "In our tests of r²SCAN on semiconductors and insulators without moments, the bulk modulus was typically 6% from the measured one (167 crystals), and the shear modulus 4%, mostly too high (57)."}, "notes": ["The values leave out spin–orbit coupling."], "caution": "Some of these results are doubtful; see the notes after them.", "structure": {"cell": {"a": 9.12, "c": 5.817}, "sites": [["Sn", "8c", 0.1066, 0.2988, 0], ["Ge", "2a", 0, 0, 0.4872], ["S", "2a", 0, 0, 0.0646], ["S", "8c", 0.104, 0.2838, 0.5368]], "relaxed_in": "r²SCAN", "starting_structure": "a calculated one from the Alexandria database"}, "values": {"bulk_modulus_GPa": null, "shear_modulus_GPa": null, "young_modulus_GPa": null, "poisson_ratio": null, "elastically_stable": null, "elastic_constants_GPa": null, "density_g_per_cm3": 4.86}, "ground_state": {"method": "r²SCAN", "program": "dft", "energy_above_hull_meV_per_atom": 113, "magnetic_order": "none"}, "notes_on_the_results": {"notes": ["A strain of about 1% moves atoms by up to 0.60 Å, and that cell ends about 19 meV per atom below the relaxed crystal. So the crystal is unstable, or only a small barrier keeps it from a lower structure, and there are no reliable elastic constants. Atoms of the site S2, counting that element's sites in the structure's order, move furthest, one of them roughly along c, under the strain ε₃ = +1%, ε₅ = +1.5%, ε₆ = −1.5% (x along a and y in the plane of a and b).", "A linear fit to the stresses all the same gives, in GPa, C₁₁ = 87.4, C₁₂ = 8.1, C₁₃ = 5.2, C₃₃ = 74.6, C₄₄ = −5.1, C₆₆ = −21.2, C₁₆ = −11.0 (atoms relaxed under strains of about 1%, x along a and y in the plane of a and b). By those the crystal would be mechanically unstable, but such a fit can't show that it is. These numbers may be far off, and don't count as results.", "That fit includes the lower structure's stress, so its numbers aren't this crystal's.", "The remaining notes are on the crystal's structure and ground state.", "At its size, the gap in r²SCAN is typically 20 to 40% too narrow, by our tests, and can be under half the real one."]}, "run_times": {"this_property": ["r²SCAN relaxation in a fixed cell for the elastic constants, 4 runs (10 atoms, 256 k-points): from 38 s (6 steps) to 2.3 min (13 steps) on 16 vCPUs (AMD EPYC), summing to 5.5 min."]}}